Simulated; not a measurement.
{"property": "hyperfine couplings of a paramagnetic defect, as ESR and ENDOR would see them", "host": "bixbyite Y₂O₃", "formula": "Y2O3", "defect": "N on a site of O next to a vacancy of Y", "symbol": "N_O–v_Y", "charge": 0, "spin_S": "1", "lies_on": "site 2 of Y's 2 kinds (6 O at a mean 2.28 Å in the crystal)", "method": "Every coupling is calculated by DFT, and not measured, in the plane-wave PAW program VASP 6.6.1 (a patched build), with the tensors as in Szász, Hornos, Marsman and Gali (Phys. Rev. B 88, 075202). Each is under its method's name: the screened hybrid HSE06; DD-PBE0, an unscreened hybrid with a share of 1/ε∞ = 0.267 of exact exchange (with ε∞ from r²SCAN in our DFT code); the meta-GGA r²SCAN; or the GGA PBEsol. With less exact exchange a trapped carrier tends to spread further. The cell has 160 sites, on r²SCAN's lattice from our DFT code, with the Γ point alone, a cutoff of 400 eV and the PAW files N, O and Y_sv. The starting structure and the spin came from an earlier search over sites, shapes and spins, in r²SCAN and HSE06 in our DFT code. HSE06 relaxed it at that spin, aiming at forces under 0.05 eV/Å. Each method was then made self-consistent at that one structure and spin, from HSE06's orbitals. The contact term includes VASP's perturbative term for the core's polarisation at N and O, which VASP finds with a GGA's potential in every method. It leaves out the frozen core's polarisation at Y. The calculation is scalar-relativistic, with no spin–orbit coupling, and so has no g shift and no orbital term. It has no vibrations either. Nuclear spins, moments and abundances are from EasySpin's table, after Stone (IAEA INDC(NDS)-0658 and 0650).", "lab_check": "For nuclei other than transition-metal guests' own, the method passed its check against 73 measured couplings of 45 centres: HSE06's median error in a coupling's size was 7%, with 65 within 30%. DD-PBE0's was 7%, r²SCAN's 10% and PBEsol's 19%. HSE06's median error in 16 measured quadrupole couplings' sizes was 8%, and 58 of 71 centres had the point group of their source's model. Signs weren't checked, and many of the measured values were read from abstracts or from others' tables. Another 8 measured centres have no finished calculation.", "known_error": "In tests in HSE06 on a few centres, the largest coupling of the atom with the most spin changed by up to 7% in a cell twice as large (5 centres, in SiC, AlN, Si₃N₄ and HfO₂), by up to 3% with a higher cutoff and finer grids (9 centres), and by under 1% when relaxed further (10). In the first two of those tests, weaker couplings changed by up to 11% and 6%. All of those were at the Γ point. For five more centres in smaller cells of InGaZnO₄, In₂O₃ and ZnO, three of them at a mean-value point, the higher cutoff and finer grids changed none by over 4%. In narrower gaps the spin reaches further, and the errors are larger: for Se⁺ in Si, in PBEsol, 512 sites on a mesh changed the nearest Si's coupling by about 20%, and a weaker one by over a factor of two. Each PAW file was tested on a few small radicals or free ions, against all-electron X2C in PySCF in the same functional, with the coupling's operator by our own code. Each isotope below has VASP's error in a for the worst test with s-like spin, and for the worst with pure p or d spin, whose a comes from polarisation alone, where there was such a test. Those errors are percentages of the all-electron HSE06 value, and a positive one lies on the side away from zero. With p or d spin, much of r²SCAN's and PBEsol's difference from HSE06 in a is this error in the core's treatment, so b and the atoms' spins compare the functionals more fairly. The field gradients weren't tested in that way. Quadrupole couplings of B, Zn, Ga, Ge and In may be somewhat off. Searching 61 defects again, with three times the random moves, found a lower state at 7 of their 183 stable charges (4%).", "definitions": "Couplings are for H = S·A·I, with the state's whole spin S, and include the sign of the isotope's magnetic moment. The isotropic part a is the contact term. The axial part b is half of the dipolar principal value of largest size, so an axial tensor has a + 2b along its axis and a − b across it. At g = 2, 28.0 MHz splits a line by 1 mT. Vzz is the electric field gradient's principal value of largest size, and η is |Vxx − Vyy|/|Vzz|. In the methods other than HSE06, b and Vzz are from the principal values whose axes lie nearest to HSE06's. An atom's spin is the net spin, in electrons, of all the space that is nearer to it than to any other atom, so a vacancy's is shared among its neighbours. The parts by angular momentum are those within its PAW sphere, which misses much of a diffuse orbital and can take in some of a neighbour's. Places are in Å from the defect's middle. They and the axes are in the Cartesian frame of the primitive cell below. A small v is a vacancy.", "structure_in_HSE06": {"in_words": "One N lies between the sites, with 1 O at 1.26 Å and 2 Y at 2.70 to 2.75 Å. A 4-fold site of O is empty, 1.06 Å from the N. A 6-fold site of Y is empty, 1.86 Å from the N. The two empty sites are 2.25 Å apart. Of the host's other atoms, these have drawn apart: Y–O from 2.33 to 3.24 Å.", "atoms_as_element_x_y_z_spin": ["N 0.12 0.12 0.65 1.34", "O 0.95 1.07 0.64 0.55", "Y 0.56 -2.21 1.95 0.02", "Y -2.29 0.25 1.97 0.02", "Y -1.90 -2.18 -0.92 0.00", "O -1.22 -0.90 -2.48 0.01", "O 2.14 1.94 -2.48 0.00", "O 2.00 -1.36 -2.14 0.00", "O -1.08 2.40 -2.14 0.00", "O -3.32 -1.04 0.41 0.00", "O -1.00 -3.39 0.82 0.00", "O -0.92 -1.07 3.27 0.01", "O -1.06 1.81 2.97 0.00", "O 1.99 -0.78 2.97 0.00"]}, "spin_on_all_atoms_by_element": {"HSE06": {"N": 1.34, "O": 0.6, "Y": 0.06}, "DD-PBE0": {"N": 1.35, "O": 0.6, "Y": 0.06}, "r²SCAN": {"N": 1.32, "O": 0.61, "Y": 0.06}, "PBEsol": {"N": 1.27, "O": 0.65, "Y": 0.08}}, "isotopes": {"¹⁴N": {"I": "1", "γ/2π_MHz/T": 3.078, "Q_barn": 0.02044, "natural_abundance_percent": 99.632, "tests_on_radicals": {"with s-like spin": {"all_electron_a_in_HSE06_MHz": 127, "VASP's_error_percent": {"HSE06": 2, "r²SCAN": 13, "PBEsol": 5}}, "with pure p spin": {"all_electron_a_in_HSE06_MHz": 26.2, "VASP's_error_percent": {"HSE06": 6, "r²SCAN": 67, "PBEsol": 22}}, "VASP's_error_in_b_in_HSE06_percent": 3}}, "¹⁷O": {"I": "5/2", "γ/2π_MHz/T": -5.774, "Q_barn": -0.0256, "natural_abundance_percent": 0.038, "tests_on_radicals": {"with s-like spin": {"all_electron_a_in_HSE06_MHz": -275, "VASP's_error_percent": {"HSE06": 3, "r²SCAN": 15, "PBEsol": 6}}, "with pure p spin": {"all_electron_a_in_HSE06_MHz": -58.8, "VASP's_error_percent": {"HSE06": 5, "r²SCAN": 69, "PBEsol": 19}}, "VASP's_error_in_b_in_HSE06_percent": 2}}, "⁸⁹Y": {"I": "1/2", "γ/2π_MHz/T": -2.095, "natural_abundance_percent": 100.0, "tests_on_radicals": {"with pure d spin": "none", "with s-like spin": {"all_electron_a_in_HSE06_MHz": -782, "VASP's_error_percent": {"HSE06": 3, "r²SCAN": 4, "PBEsol": 3}}, "VASP's_error_in_b_in_HSE06_percent": 8}}}, "about_the_shells": "No symmetry was imposed on the runs. The approximate point group has those of the crystal's operations that keep the nearby atoms within 0.07 Å (0.2 Å in a flexible network, if its bonds match), and the main spins and their couplings within 15%, in HSE06 or on a mesh if one was run. Spins and tensors are averaged over it, since the supercell and its k-point often have less symmetry than the defect. Where they split like nuclei by more than that, the group found is too low. A shell is the nuclei of one element that lie about as far from the defect's middle and whose principal values match within about 5% of the largest, by symmetry or by chance. Its values are their mean, and its place, neighbours and axis are those of one of them. Only the defect's own atoms, those with the most spin and the most strongly coupled are given, and none that lies nearly as close to the defect's image in the next cell. The values are for one frozen structure, whose spin can be gathered on fewer atoms than ESR finds. A real centre that hops or tunnels between like distortions shows their average, and one on another of the host's sites may differ.", "approximate_point_group": "C1", "shells": [{"nucleus": "¹⁴N", "count": 1, "role": "the defect's own and the one with the most spin in HSE06", "place_Å": "0.12 0.12 0.65", "neighbours": "1 O at 1.26 Å and 2 Y at 2.70 to 2.75 Å", "spin_on_each_atom": {"HSE06": 1.342, "DD-PBE0": 1.347, "r²SCAN": 1.324, "PBEsol": 1.266}, "spin_in_its_sphere_in_HSE06": {"s": 0.032, "p": 0.867}, "isotropic_a_MHz": {"HSE06": 22.1, "DD-PBE0": 22.7, "r²SCAN": 39.1, "PBEsol": 12.8}, "core's_part_of_a_in_HSE06_MHz": -35.2, "axial_b_MHz": {"HSE06": -18.4, "DD-PBE0": -18.5, "r²SCAN": -18.5, "PBEsol": -16.7}, "principal_values_in_HSE06_MHz": [41.8, 39.1, -14.7], "axis_of_b_in_HSE06": "0.66 0.75 -0.04", "quadrupole_coupling_eQVzz/h_MHz": {"HSE06": 2.03, "DD-PBE0": 2.01, "r²SCAN": 2.24, "PBEsol": 2.16}, "η_in_HSE06": 0.42}, {"nucleus": "¹⁷O", "count": 1, "place_Å": "0.95 1.07 0.64", "from_the_nearest_atom_with_the_most_spin_Å": 1.26, "neighbours": "1 N at 1.26 Å and 2 Y at 2.61 to 2.63 Å", "spin_on_each_atom": {"HSE06": 0.546, "DD-PBE0": 0.544, "r²SCAN": 0.549, "PBEsol": 0.564}, "spin_in_its_sphere_in_HSE06": {"s": 0.009, "p": 0.428}, "isotropic_a_MHz": {"HSE06": -26.9, "DD-PBE0": -27.7, "r²SCAN": -40.3, "PBEsol": -9.93}, "core's_part_of_a_in_HSE06_MHz": 40.0, "axial_b_MHz": {"HSE06": 24.7, "DD-PBE0": 24.7, "r²SCAN": 24.9, "PBEsol": 24.1}, "principal_values_in_HSE06_MHz": [-51.7, -51.5, 22.6], "axis_of_b_in_HSE06": "0.66 0.75 0.00", "quadrupole_coupling_eQVzz/h_MHz": {"HSE06": -8.11, "DD-PBE0": -8.16, "r²SCAN": -8.06, "PBEsol": -7.47}, "η_in_HSE06": 0.23}, {"nucleus": "⁸⁹Y", "count": 1, "place_Å": "0.56 -2.21 1.95", "from_the_nearest_atom_with_the_most_spin_Å": 2.7, "neighbours": "5 O at 2.16 to 2.29 Å and 1 N at 2.70 Å", "spin_on_each_atom": {"HSE06": 0.021, "DD-PBE0": 0.02, "r²SCAN": 0.02, "PBEsol": 0.026}, "spin_in_its_sphere_in_HSE06": {"s": 0.002, "p": 0.011, "d": 0.011, "f": 0.003}, "isotropic_a_MHz": {"HSE06": -5.59, "DD-PBE0": -5.57, "r²SCAN": -5.85, "PBEsol": -6.36}, "axial_b_MHz": {"HSE06": -1.16, "DD-PBE0": -1.16, "r²SCAN": -1.25, "PBEsol": -1.25}, "principal_values_in_HSE06_MHz": [-7.91, -4.44, -4.43], "axis_of_b_in_HSE06": "-0.13 0.83 -0.54"}, {"nucleus": "⁸⁹Y", "count": 1, "place_Å": "-2.29 0.25 1.97", "from_the_nearest_atom_with_the_most_spin_Å": 2.75, "neighbours": "5 O at 2.18 to 2.31 Å and 1 N at 2.75 Å", "spin_on_each_atom": {"HSE06": 0.019, "DD-PBE0": 0.019, "r²SCAN": 0.019, "PBEsol": 0.025}, "spin_in_its_sphere_in_HSE06": {"s": 0.002, "p": 0.01, "d": 0.009, "f": 0.002}, "isotropic_a_MHz": {"HSE06": -4.91, "DD-PBE0": -4.88, "r²SCAN": -5.24, "PBEsol": -5.9}, "axial_b_MHz": {"HSE06": -1.05, "DD-PBE0": -1.05, "r²SCAN": -1.14, "PBEsol": -1.13}, "principal_values_in_HSE06_MHz": [-7.0, -3.88, -3.85], "axis_of_b_in_HSE06": "0.83 0.13 -0.55"}, {"nucleus": "¹⁷O", "count": 1, "place_Å": "-0.92 -1.07 3.27", "from_the_nearest_atom_with_the_most_spin_Å": 3.06, "neighbours": "4 Y at 2.29 to 2.31 Å", "spin_on_each_atom": {"HSE06": 0.014, "DD-PBE0": 0.014, "r²SCAN": 0.016, "PBEsol": 0.019}, "spin_in_its_sphere_in_HSE06": {"s": 0.001, "p": 0.011}, "isotropic_a_MHz": {"HSE06": -1.95, "DD-PBE0": -1.95, "r²SCAN": -2.39, "PBEsol": -1.81}, "core's_part_of_a_in_HSE06_MHz": 0.88, "axial_b_MHz": {"HSE06": -1.32, "DD-PBE0": -1.31, "r²SCAN": -1.5, "PBEsol": -1.54}, "principal_values_in_HSE06_MHz": [-4.59, -0.64, -0.61], "axis_of_b_in_HSE06": "-0.38 -0.46 0.80", "quadrupole_coupling_eQVzz/h_MHz": {"HSE06": 0.9, "DD-PBE0": 0.91, "r²SCAN": 0.98, "PBEsol": 0.93}, "η_in_HSE06": 0.84}, {"nucleus": "⁸⁹Y", "count": 2, "place_Å": "3.21 0.79 1.97", "from_the_nearest_atom_with_the_most_spin_Å": 3.42, "neighbours": "6 O at 2.18 to 2.63 Å", "spin_on_each_atom": {"HSE06": 0.008, "DD-PBE0": 0.008, "r²SCAN": 0.009, "PBEsol": 0.011}, "spin_in_its_sphere_in_HSE06": {"s": 0.001, "p": 0.005, "d": 0.005, "f": 0.001}, "isotropic_a_MHz": {"HSE06": -3.25, "DD-PBE0": -3.23, "r²SCAN": -3.84, "PBEsol": -4.13}, "axial_b_MHz": {"HSE06": -0.53, "DD-PBE0": -0.52, "r²SCAN": -0.59, "PBEsol": -0.63}, "principal_values_in_HSE06_MHz": [-4.31, -2.74, -2.71], "axis_of_b_in_HSE06": "0.86 0.05 0.51"}, {"nucleus": "¹⁷O", "count": 1, "place_Å": "-1.22 -0.90 -2.48", "from_the_nearest_atom_with_the_most_spin_Å": 3.56, "neighbours": "3 Y at 2.13 to 2.24 Å", "spin_on_each_atom": {"HSE06": 0.006, "DD-PBE0": 0.006, "r²SCAN": 0.008, "PBEsol": 0.009}, "spin_in_its_sphere_in_HSE06": {"p": 0.005}, "isotropic_a_MHz": {"HSE06": -0.76, "DD-PBE0": -0.74, "r²SCAN": -1.06, "PBEsol": -0.78}, "core's_part_of_a_in_HSE06_MHz": 0.37, "axial_b_MHz": {"HSE06": -0.58, "DD-PBE0": -0.57, "r²SCAN": -0.69, "PBEsol": -0.68}, "principal_values_in_HSE06_MHz": [-1.91, -0.22, -0.14], "axis_of_b_in_HSE06": "0.44 0.40 0.81", "quadrupole_coupling_eQVzz/h_MHz": {"HSE06": -0.79, "DD-PBE0": -0.79, "r²SCAN": -0.79, "PBEsol": -0.71}, "η_in_HSE06": 0.76}, {"nucleus": "¹⁷O", "count": 1, "place_Å": "1.84 2.10 3.28", "from_the_nearest_atom_with_the_most_spin_Å": 3.71, "neighbours": "4 Y at 2.29 to 2.31 Å", "spin_on_each_atom": {"HSE06": 0.004, "DD-PBE0": 0.004, "r²SCAN": 0.005, "PBEsol": 0.007}, "spin_in_its_sphere_in_HSE06": {"p": 0.003}, "isotropic_a_MHz": {"HSE06": -0.65, "DD-PBE0": -0.65, "r²SCAN": -0.88, "PBEsol": -0.73}, "core's_part_of_a_in_HSE06_MHz": 0.26, "axial_b_MHz": {"HSE06": -0.54, "DD-PBE0": -0.53, "r²SCAN": -0.6, "PBEsol": -0.68}, "principal_values_in_HSE06_MHz": [-1.73, -0.12, -0.11], "axis_of_b_in_HSE06": "0.34 0.41 0.85", "quadrupole_coupling_eQVzz/h_MHz": {"HSE06": 0.82, "DD-PBE0": 0.82, "r²SCAN": 0.91, "PBEsol": 0.86}, "η_in_HSE06": 0.99}], "zero_field_splitting": {"about": "It's for H = D(Sz² − S(S+1)/3) + E(Sx² − Sy²), and has only the electrons' magnetic dipole interaction, in one spin-polarised determinant. That leaves out spin–orbit coupling, which matters beside heavier atoms, or where two spins share one atom or a diatomic. It isn't corrected for spin contamination, which can change it by tens of per cent. A D or an E under about 150 MHz can be wholly the supercell's, and where E is near D/3, D's sign means little. Unless symmetry makes it zero, a small E beside a large D is rough, and is given only as a bound. It missed its check against 8 measured centres in diamond, SiC and h-BN: HSE06's median error in D's size was 42%, with 6 too large, and PBEsol's was 23%.", "D_MHz": {"HSE06": 37698, "DD-PBE0": 38030, "r²SCAN": 38508, "PBEsol": 31902}, "size_of_E_MHz": {"HSE06": "under 480", "DD-PBE0": "under 480", "r²SCAN": "under 490", "PBEsol": "under 420"}, "axis_in_HSE06": "0.66 0.75 -0.03"}, "agreement_between_methods": {"about": "Each is against HSE06. The overlap is 1 − Σ|s − s′|/Σ(|s| + |s′|) over all atoms, and is 1 where their spins are the same. The counts and the mean are over the shells above that have a principal value of 5 MHz or more in HSE06, and the mean is of the changes' sizes, in the principal value whose axis lies nearest to that of HSE06's largest. DD-PBE0 has nearly HSE06's share of exact exchange in this host, so their agreement is little test.", "DD-PBE0": {"overlap_of_the_atoms'_spins": 1.0, "shells_with_the_same_sign_of_a": "4 of 4", "same_strongest_shell": true, "mean_change_in_the_largest_principal_value_percent": 1}, "r²SCAN": {"overlap_of_the_atoms'_spins": 0.99, "shells_with_the_same_sign_of_a": "4 of 4", "same_strongest_shell": true, "mean_change_in_the_largest_principal_value_percent": 20}, "PBEsol": {"overlap_of_the_atoms'_spins": 0.96, "shells_with_the_same_sign_of_a": "4 of 4", "same_strongest_shell": true, "mean_change_in_the_largest_principal_value_percent": 22}}, "host_crystal": {"space_group": "Ia-3", "primitive_cell_Å": ["5.3045 5.3045 5.3045", "5.3045 -5.3045 -5.3045", "-5.3045 5.3045 -5.3045"], "supercell_matrix": [[-1, 1, 0], [0, -1, 1], [1, 2, 1]], "nearest_image_Å": 15}, "run_times": ["a rough start in PBEsol or PBEsol+U, an HSE06 relaxation, and the couplings in HSE06 and then in the three other methods, in VASP (159 atoms): 8,604 s on 32 vCPUs (AMD EPYC)."]}